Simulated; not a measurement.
{"formula": "CaLaNi2Ge4", "space_group": "Amm2", "property": "Bader charges", "method": {"name": "r²SCAN, with Bader's analysis of the density", "program": "our DFT code", "known_error": "In our tests on over 100 crystals, our DFT code's and VASP's mean charges of an element differed by 0.01 e in the median, and by about 0.3 e at most, in perchlorates, where our DFT code's match a calculation with all the electrons."}, "notes": ["Sites are numbered by element in the order of the structure's list, and are given only where an element's atoms differ by 0.05 e or more.", "A Bader charge is not an oxidation state: in a salt it's usually smaller, and in an alloy it also counts how the atoms share the space.", "Our own script averages the atoms' charges, and gives any maximum of the density on a bond between two like atoms of a non-metal or metalloid to those atoms.", "Electrons between the atoms, as in an electride, count as an atom's unless the density has a maximum there."], "values": {"mean_charges_e": {"Ca": 1.4, "La": 1.5, "Ni": -0.48, "Ge": -0.49}, "charges_of_unlike_sites_e": {"Ge1": -0.24, "Ge2": -0.74, "Ge3": -0.72, "Ge4": -0.24}, "mean_basin_volumes_Å3": {"Ca": 13.7, "La": 21.4, "Ni": 15.0, "Ge": 21.4}}, "structure": {"cell": {"a": 4.161, "b": 4.27, "c": 16.942}, "sites": [["Ca", "2a", 0, 0, 0], ["La", "2b", 0.5, 0, 0.2173], ["Ni", "2a", 0, 0, 0.7879], ["Ni", "2b", 0.5, 0, 0.4258], ["Ge", "2a", 0, 0, 0.3598], ["Ge", "2a", 0, 0, 0.6489], ["Ge", "2b", 0.5, 0, 0.5628], ["Ge", "2b", 0.5, 0, 0.8592]], "relaxed_in": "r²SCAN", "starting_structure": "a calculated one from the Open Quantum Materials Database"}, "ground_state": {"method": "r²SCAN", "program": "our DFT code", "energy_above_hull_meV_per_atom": 5, "magnetic_order": "none"}, "run_times": {"this_property": ["Our DFT code, r²SCAN single point with Bader charges (8 atoms, 576 k-points): 74 s on 4 vCPUs (AMD EPYC)."]}}